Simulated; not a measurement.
{"formula": "Rb3AgCd2F9", "space_group": "P-3m1", "property": "band gap", "method": {"name": "HSE06, without phonons or spin–orbit coupling", "program": "dft", "known_error": "We have no test on such magnets, and in our tests on 44 magnetic insulators of 3d metals HSE06 missed the measured gap by 0.7 eV on average."}, "notes": ["The least direct gap is taken within one spin.", "HSE06's band edges were sought on its k-mesh, at points where the ground state's bands lie at or near their edges, and where its own levels pointed to a narrower gap. So a place that symmetry doesn't fix is usually taken from those bands, and is only rough.", "Coordinates of k are in the reciprocal axes of the conventional cell.", "The remaining notes are on the crystal's structure and ground state.", "Without a U, r²SCAN can turn an insulating oxide or halide with moments into a metal.", "r²SCAN can give a metal moments that are too large, or that the real one lacks, and can choose the wrong order."], "caution": "Some of these results are doubtful; see the notes after them.", "structure": {"cell": {"a": 6.222, "c": 7.631}, "sites": [["Rb", "1a", 0, 0, 0], ["Rb", "2d", "1/3", "2/3", 0.3388], ["Ag", "1b", 0, 0, 0.5], ["Cd", "2d", "1/3", "2/3", 0.8337], ["F", "3e", 0.5, 0, 0], ["F", "6i", 0.1676, 0.8324, 0.6663]], "relaxed_in": "r²SCAN", "starting_structure": "a calculated one from the Alexandria database"}, "values": {"band_gap_eV": 1.15, "gap_type": "indirect", "valence_top_at": "A", "conduction_bottom_at": "near k = (0.22, 0.22, 0.5)", "least_direct_gap_eV": 1.42, "least_direct_gap_at": "near k = (0.22, 0.17, 0.39)", "sizes_of_the_largest_moments_within_atomic_spheres_μB": {"Ag": 0.64}}, "ground_state": {"method": "r²SCAN", "program": "dft", "energy_above_hull_meV_per_atom": 27, "band_gap_eV": 0.0, "magnetic_order": "ferromagnetic", "kind_of_order_is_decided_in_this_method": false}, "notes_on_the_results": {"notes": ["Both edges belong to the minority spin.", "HSE06's state is the lower of two that were found with the d or f orbitals filled differently, by 18 meV per atom.", "The structure was relaxed as a metal's, since r²SCAN leaves it no gap.", "The remaining notes are on the crystal's structure and ground state.", "The magnetic order is undecided, since the lowest states are too close to rank with confidence.", "The Ag ions lie on a symmetry axis and, by a rough count from the net moment, may have their d level partly filled. Uniform strains that split it led to no clearly lower state, but no run started from a Jahn–Teller distortion that alternates from ion to ion. So r²SCAN could have missed a gap that needs such a distortion, or an order of the orbitals or charges.", "The ground state's Fermi level lies about 0.2 eV below a gap of about 2.8 eV, with 1 hole between them for every 15 atoms."]}, "run_times": {"this_property": ["HSE06 single point with band energies (15 atoms, 72 k-points, bands at 3 k-points, spin-polarised): 3.6 min on 16 vCPUs (Intel Xeon).", "PBEsol+U single point, 3 runs (15 atoms, 18 k-points, spin-polarised): 10 to 76 s each on 4 vCPUs (Intel Xeon), summing to 1.9 min.", "PBEsol+U search for the lowest filling of the orbitals (15 atoms, 18 k-points, spin-polarised, light settings): 1.9 min on 4 vCPUs (Intel Xeon).", "PBEsol+U single point, 3 runs (15 atoms, 18 k-points, spin-polarised): 10 to 12 s each on 4 vCPUs (Intel Xeon), summing to 34 s.", "HSE06 single point with band energies, 2 runs (15 atoms, 72 k-points, spin-polarised): 75 s (bands at 3 k-points) and 96 s (bands at 20 k-points) on 32 vCPUs (Intel Xeon).", "Together these used 2.8 vCPU-hours."]}}